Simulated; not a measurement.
{"formula": "Pu2HCl3", "space_group": "C2/m", "property": "orbital make-up of the electronic states", "method": {"name": "r²SCAN+U (U = 1 eV on Pu), with Löwdin's projections of the states", "program": "dft", "known_error": "We haven't tested it with a U on an f shell, and without a U another choice of orbitals often changes a share by 10 to 60% of itself, and typically moves a centre by 0.1 eV, or by 0.3 for an early metal's d and 0.7 for a metal's p."}, "notes": ["The DFT code projects the states on free atoms' orbitals, made orthogonal by Löwdin's method, and our own script averages over energy, so counts and shares are approximate.", "A shell's centre is the mean energy of the middle 80% of its filled states, over all its element's atoms, and its marks are the means around their 10% and 90% points. Its count includes its share of the bonds, so a formally empty shell has one too.", "Energies are from the Fermi level, and states are counted down to −12 eV, or −17 for Pu 6d and Cl 3p. A shell may have gaps between its marks, so its centre is a mean and needn't be a level. Weight in a distant band can pull a mark far out, and the centre too.", "The U lowers the filled states of the shell that it acts on and raises the empty ones, so these figures depend on its size.", "In reality the 5f states of Pu are much changed by spin–orbit coupling and by correlation, which are left out, so their figures are only a rough guide.", "Densities of states are of both spins, and are converged to about 5%, except beside narrow peaks and in dips. Those at the Fermi level are averaged over about 0.1 eV, so beside a steep edge they take in its tail.", "The rest of the states lies in shells that aren't named, such as most elements' outer s, or in no orbital, as between the atoms. Most metals' empty p shells aren't projected on, so their neighbours' counts and shares take in part of that weight.", "The d shell of Pu is wide enough to take in part of the neighbours' states, so its weight in the filled states and at the Fermi level can be too high.", "The remaining notes are on the crystal's structure and ground state.", "The ground state's moments on plutonium are the spins alone, without the orbital moments that spin–orbit coupling brings. The real moments on plutonium, and their order, may be quite different, and in many such metals they vanish.", "r²SCAN+U can choose the wrong magnetic order, or give one to a crystal that really has none."], "caution": "The crystal's structure or ground state is in some doubt; see the notes after the results.", "values": {"filled_shells": {"Pu 6d": {"electrons_per_atom": 1.4, "centre_eV": -4.58, "lower_mark_eV": -6.8, "upper_mark_eV": -0.6}, "Pu 5f": {"electrons_per_atom": 5.6, "centre_eV": -1.3, "lower_mark_eV": -2.2, "upper_mark_eV": -0.6}, "H 1s": {"electrons_per_atom": 1.1, "centre_eV": -4.84, "lower_mark_eV": -6.4, "upper_mark_eV": -4.4}, "Cl 3p": {"electrons_per_atom": 5.3, "centre_eV": -5.73, "lower_mark_eV": -6.7, "upper_mark_eV": -4.9}}, "states_at_the_fermi_level_per_eV_per_atom": 0.72, "mean_states_per_eV_per_atom_in_ranges_from_the_fermi_level": {"−1.5 to 0 eV": 0.84, "−0.3 to 0 eV": 0.33, "0 to 0.3 eV": 0.55, "0 to 1.5 eV": 0.52}, "shares_at_the_fermi_level_percent": {"Pu 5f": 84, "Pu 6d": 12, "Cl 3p": 2, "the rest": 2}, "states_at_the_fermi_level_per_eV_per_atom_of_its_element": {"Pu 6d": 0.26, "Pu 5f": 1.81, "H 1s": 0.007, "Cl 3p": 0.031}}, "structure": {"cell": {"a": 15.267, "b": 4.138, "c": 10.379, "beta": 114.87}, "sites": [["Pu", "4i", 0.093, 0, 0.4502], ["Pu", "4i", 0.3618, 0, 0.1936], ["H", "4i", 0.0799, 0, 0.6718], ["Cl", "4i", 0.1554, 0, 0.0061], ["Cl", "4i", 0.2722, 0, 0.3833], ["Cl", "4i", 0.4434, 0, 0.7579]], "relaxed_in": "r²SCAN+U (U = 1 eV on Pu)", "starting_structure": "a calculated one from the Alexandria database"}, "ground_state": {"method": "r²SCAN+U", "program": "dft", "energy_above_hull_meV_per_atom": 0, "magnetic_order": "antiferromagnetic", "kind_of_order_is_decided_in_this_method": false}, "notes_on_the_results": {"notes": ["Within 1.5 eV of the Fermi level the density of states, per eV and atom and averaged over about 0.1 eV, is highest (1.69) at −0.85 eV. It stays above half of that from −1.03 to −0.68 eV. Unaveraged, it is under 0.002, as in a gap or a very light band, from about +0.31 to +0.71 eV.", "The remaining notes are on the crystal's structure and ground state.", "The lowest calculated mixture of competing phases rests on the fitted energy of Pu, with which that metal's compounds can be off by 1 eV for each of its atoms. Alloys and other metal-rich compounds of Pu are left out in r²SCAN+U, and one of them might lower the mixture.", "The magnetic order is undecided, since the lowest states are too close to rank with confidence.", "The gap depends on the order: in r²SCAN+U and on the same k-points, another state, with a net moment of 6.0 μB per formula unit, has a gap of 0.28 eV.", "An order of the f orbitals strains the crystal by up to 0.7% and shifts atoms by up to 0.03 Å, which is averaged out in the structure that is given.", "The electrons with a U may settle in several states, and this is the lowest that a search found in this cell.", "The crystal comes out as a metal with its U, which suits insulators: a U favours moments, and an order of charges or orbitals that would open a gap can be missed."]}, "run_times": {"this_property": ["r²SCAN+U single point with density of states (24 atoms, 100 k-points, 567-point k-mesh for the density of states, spin-polarised): 16 min on 16 vCPUs (Intel Xeon)."]}}